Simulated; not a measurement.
{"material": "perovskite SrTiO₃ with 4 Ca for Sr and 4 Zr for Ti in 8 formula units, with its cations in a quasi-random order, stress-free", "wanted": "its permittivity, soft modes and gap, as a capacitor's dielectric", "series": ["perovskite SrTiO₃ with 4 M for Sr and 4 Zr for Ti in 8 formula units, with its cations in a quasi-random order, stress-free: M changes", "perovskite SrTiO₃ with n times 1 Ca for Sr and 1 Zr for Ti, with its cations in a quasi-random order, stress-free: the share changes", "perovskite SrTiO₃ with 4 Ca for Sr and 4 M for Ti in 8 formula units, with its cations in a quasi-random order, stress-free: M changes", "perovskite SrTiO₃ with 4 Ca for Sr in 8 formula units, made neutral, with its cations in a quasi-random order, stress-free: what makes it neutral changes", "perovskite ATiO₃ with 4 Ca for A and 4 Zr for Ti in 8 formula units, with its cations in a quasi-random order, stress-free: A changes"], "method": "Plane-wave PAW DFT in VASP 6.6.1 (a patched build, r10), at 0 K and without spin, in a neutral periodic cell, Sr₄Ca₄Ti₄Zr₄O₂₄. It has a cutoff of 600 eV, mostly the GW potentials, a correction for Pulay stress, and 8 k-points, moved a quarter of a step off Γ. Its cations' order is the one in that cell whose pair correlations are nearest to a random alloy's. The learned potential PET-MAD searched for distortions from 34 shaken starts, and PBEsol relaxed its lowest 3 minima and went on from the lowest. As the cell repeats, its added Ca and Zr atoms form an endless network of sites under 4 Å apart. Each functional relaxed the atoms and the lattice itself, and went on downhill wherever a vibration at Γ was unstable, alone or with a strain, whose stiffness was taken from the learned potential. So only distortions with this cell's period were tried. Force constants are by central differences: along all 117 directions in PBEsol, and along the soft and polar ones (20 in r²SCAN+rVV10 and 23 in the LDA) in the others, with PBEsol's between the rest. Optical permittivities and Born charges are by perturbation theory, which VASP doesn't have for meta-GGAs. So each permittivity that is labelled r²SCAN+rVV10 has that functional's structure and forces, but PBEsol's optical part and Born charges on that structure. For fields of 1 MV/cm, the atoms are relaxed at fixed strain under the field's forces on their zero-field Born charges, with the symmetry that the field leaves. Gaps are on a finer mesh through Γ. A hybrid's is for the r²SCAN+rVV10 structure, as PBEsol's gap there plus the hybrid's change from it on a coarse mesh. The dielectric-dependent hybrid is PBE0 with its share of exact exchange set to 1 over PBEsol's mean optical permittivity there.", "definitions": "Permittivities are relative and at fixed strain, for one domain with classical ions at 0 K, and have no part from moving walls, hopping defects or carriers. a, b and c are the conventional axes of the ideal perovskite structure, as this cell deforms them. Where it shears them, values along a, b and c are along the three perpendicular directions that lie nearest to them. A mean is a third of the trace. A numerical range is for every force constant being 0.1 eV/Å² stiffer or softer, and a permittivity is given as over a value where a direction that carries a dipole is too flat to resolve. The permittivity between two fields is the change in electric displacement over the change in field, each applied to the relaxed cell. An axis's soft mode is the lowest transverse vibration that gives at least a tenth of the ions' permittivity along it, or else the one that gives most. Where several give about a tenth, a slight change in the forces can change which that is. A negative frequency is an imaginary one. A polar distortion is one that allows a polarisation which the ions on their ideal sites wouldn't, and may be only a dopant's off-centring. Shifts are from the nearest ideal sites, less the anions' mean shift. Their polarisation has no part from the electrons, and includes that of the atoms that move around a dopant or vacancy, which isn't ferroelectricity. Space groups hold within 0.012 Å, and coordinations are Hoppe's effective ones. A cell's framework is the bonds of the cations on Ti's sites, up to 1.3 times each one's mean length. The cell counts as its phase while it keeps most of the ideal framework's bonds, gains few others, and keeps roughly its shape, so it may be tilted, distorted, or rebuilt around a dopant.", "known_errors": ["Against measurements, where the first method is judged by marks that were set beforehand. In these checks alone, a cell with any polar distortion counts as having a 1/ε of 0, since none of the measured crystals is ferroelectric.", "1/ε of titanates and KTaO₃ at room temperature, in r²SCAN+rVV10, PBEsol and the LDA: 5 values are off by a mean 46%, 61% and 32%, or with signs −43%, −61% and −12% (mark 20%). That misses. Scored again afterwards, with each polar cell's own permittivity: 5 values are off by a mean 36%, 42% and 32%, or with signs −33%, −41% and −12%.", "1/ε of rutile, titanates and BaZrO₃ under 50 K, in r²SCAN+rVV10, PBEsol and the LDA: 6 values are off by a mean 32%, 49% and 31%, or with signs −27%, −49% and −2.7% (mark 20%). That misses.", "1/ε between undoped oxides or their axes, in r²SCAN+rVV10, PBEsol and the LDA: 20 changes are off by 23%, 24% and 26% of their mean size (mark 50%); the sign is right in 20, 20 and 20 of 20 (mark 80%). That passes. Scored again afterwards, with each polar cell's own permittivity: 20 changes are off by 24%, 26% and 26% of their mean size; the sign is right in 20, 19 and 20 of 20.", "1/ε with doping or alloying, in rutile, perovskites and MgO, where Al in rutile has only a sign, in r²SCAN+rVV10, PBEsol and the LDA: 7 changes are off by 132%, 122% and 136% of their mean size (mark 50%); the sign is right in 8, 5 and 7 of 10 (mark 80%). That misses. Scored again afterwards, with each polar cell's own permittivity: 7 changes are off by 62%, 72% and 63% of their mean size; the sign is right in 8, 6 and 7 of 10.", "Whether a crystal, alloy or strained film is ferroelectric when cold, in r²SCAN+rVV10, PBEsol and the LDA: it's right in 17, 15 and 17 of 19 (mark 80%). That passes.", "SrTiO₃'s permittivity between ±1 MV/cm at room temperature, from a fit that is probably extrapolated, and which of two directions in rutile a field lowers more, in r²SCAN+rVV10, PBEsol and the LDA: 1 value is off by 39%, 54% and 17%, or with signs 39%, 54% and 17% (mark 30%); the sign is right in 1, 1 and 1 of 1 (mark 100%). That misses.", "Undoped oxides' soft modes at room temperature, in r²SCAN+rVV10, PBEsol and the LDA: 11 values are off by a mean 17%, 27% and 15%, or with signs −14%, −27% and −9% (mark 15%). That misses.", "Undoped oxides' lattice constants at room temperature, in r²SCAN+rVV10, PBEsol and the LDA: 12 values are off by a mean 0.2%, 0.3% and 1.2%, or with signs −0.2%, −0.3% and −1.2% (mark 0.5%). That passes.", "Undoped oxides' optical permittivity, which for the first method is PBEsol's on its structure, in r²SCAN+rVV10, PBEsol and the LDA: 7 values are off by a mean 15%, 16% and 15%, or with signs 15%, 16% and 15% (mark 10%). That misses.", "Undoped oxides' gaps, mostly optical ones, in HSE06, the dielectric-dependent hybrid, r²SCAN+rVV10, PBEsol and the LDA: 18 values are off by a mean 8%, 6%, 29%, 42% and 40%, or with signs −2.6%, 3.0%, −29%, −42% and −40% (mark 10%); 11 changes are off by 38%, 20%, 38%, 48% and 43% of their mean size (mark 50%); the sign is right in 10, 11, 10, 9 and 10 of 11 (mark 80%). That passes.", "Undoped SrTiO₃ is slightly ferroelectric here in r²SCAN+rVV10 and PBEsol, but not in the LDA, so a change that undoes this can raise its permittivity. The real crystal isn't polar even when cold, because of its ions' quantum motion, which is left out here.", "A ferroelectric cell's permittivity is that of one frozen domain. So a dopant or strain that makes it more polar can lower it here, and yet raise it at room temperature, by bringing the Curie point nearer. No such permittivity has a check against measurements.", "A finer k-mesh moved a soft mode's force constant by up to 0.1 eV/Å² in rutile, anatase and SrTiO₃, which is about 3% of a permittivity of 100, and 30% of one of 1,000. Equivalent axes can differ by as much. Four cases were repeated whole on finer meshes, which moved their gaps by under 1%.", "In the first 63 repeats in Quantum ESPRESSO, with other potentials, PBEsol's 1/ε differed by a median 3%.", "A doped cell is one arrangement, and not an average over them. So the arrangement, and the cell's shape, can decide the sign of a change, and of a trend with the share.", "The learned potential slightly favours polar forms. Of the first 135 cells that were searched again from another seed, two ended lower, by 1 and 4 meV per formula unit. "], "doubts": ["Some of these results are doubtful; see the notes after them."], "static_permittivity_along_a_b_c": {"r²SCAN+rVV10": [53.5, 53.7, 106], "PBEsol": [56.3, 57.7, 84.5]}, "mean_static_permittivity": {"r²SCAN+rVV10": 71.0, "PBEsol": 66.2}, "principal_static_permittivities": {"r²SCAN+rVV10": [51.2, 54.4, 107], "PBEsol": [53.5, 57.3, 87.7]}, "optical_permittivity_along_a_b_c": {"PBEsol on the r²SCAN+rVV10 structure": [5.2, 5.21, 5.28], "PBEsol": [5.19, 5.2, 5.26]}, "along c (the most polarisable axis in PBEsol)": {"static_permittivity's_numerical_range": {"r²SCAN+rVV10": [96.7, 117], "PBEsol": [79.0, 91.6]}, "permittivity_between_fields_of_±1_MV_per_cm": {"r²SCAN+rVV10": 96.8, "PBEsol": 107}, "polarisation_gained_in_each_field_uC_per_cm2": {"r²SCAN+rVV10": [5.86, 11.11], "PBEsol": [5.72, 13.11]}, "energy_stored_in_each_field_J_per_cm3": {"r²SCAN+rVV10": [2.63, 3.48], "PBEsol": [2.69, 3.75]}}, "its_share_of_the_ions'_permittivity": {"r²SCAN+rVV10": [0.19, 0.1, 0.25], "PBEsol": [0.15, 0.15, 0.17]}, "the_cell's_lowest_and_highest_optical_vibration_per_cm": {"PBEsol": [73, 793]}, "gap_eV": {"r²SCAN+rVV10": 3.15, "PBEsol": 2.79, "HSE06": 4.33, "dielectric-dependent hybrid": 4.53}, "dielectric-dependent_hybrid's_share_of_exact_exchange": 0.191, "space_group": {"r²SCAN+rVV10": "P1, with a polar distortion", "PBEsol": "P1, with a polar distortion", "LDA": "P1, with a polar distortion"}, "a_b_c_A": {"r²SCAN+rVV10": [3.971, 3.964, 3.947], "PBEsol": [3.964, 3.959, 3.938]}, "angles_deg": {"r²SCAN+rVV10": [90.0, 90.0, 90.6], "PBEsol": [90.0, 90.0, 90.7]}, "volume_per_formula_unit_A3": {"r²SCAN+rVV10": 62.14, "PBEsol": 61.8}, "mean_polar_shift_of_Ti_along_a_b_c_A": {"r²SCAN+rVV10": [-0.039, -0.045, 0.017], "PBEsol": [-0.039, -0.048, 0.023]}, "polarisation_of_the_ions'_shifts_by_formal_charges_uC_per_cm2": {"r²SCAN+rVV10": 6.9, "PBEsol": 7.4}, "mean_angle_at_the_anions_that_join_octahedra_deg": {"r²SCAN+rVV10": 155.1, "PBEsol": 154.4}, "what_explains_them_in_r²SCAN+rVV10": {"by_element": {"Sr": {"mean_bond_A": 2.642, "shortest_bond_A": 2.413, "coordination": 8.4, "largest_shift_A": 0.2, "mean_PBEsol_born_charge_along_a_b_c_e": [2.57, 2.5, 2.45]}, "Ca": {"mean_bond_A": 2.511, "shortest_bond_A": 2.336, "coordination": 7.3, "largest_shift_A": 0.31, "mean_PBEsol_born_charge_along_a_b_c_e": [2.43, 2.52, 2.48]}, "Ti": {"mean_bond_A": 1.953, "shortest_bond_A": 1.845, "coordination": 5.5, "largest_shift_A": 0.13, "mean_PBEsol_born_charge_along_a_b_c_e": [5.96, 6.01, 6.4]}, "Zr": {"mean_bond_A": 2.08, "shortest_bond_A": 2.045, "coordination": 6.0, "largest_shift_A": 0.06, "mean_PBEsol_born_charge_along_a_b_c_e": [6.13, 6.16, 6.15]}, "O": {"largest_shift_A": 0.73, "mean_PBEsol_born_charge_along_a_b_c_e": [-2.85, -2.86, -2.91]}}, "framework's_bonds": {"ideal": 48, "lost": 0, "new": 0}, "valence_edge": {"over_the_mean_potential_at_the_oxygen_cores_eV": 121.72, "elements'_shares": {"O": 0.96}}, "conduction_edge": {"over_the_mean_potential_at_the_oxygen_cores_eV": 124.88, "elements'_shares": {"Ti": 0.84, "O": 0.07, "Zr": 0.07}}}, "changes": {"from": "perovskite SrTiO₃, stress-free", "1000 over the mean static permittivity": {"r²SCAN+rVV10": 12.6, "PBEsol": 12.0, "methods_agree_on_the_sign": "yes"}, "the permittivity between fields of ±1 MV/cm along the most polarisable axis": {"r²SCAN+rVV10": -142.2, "PBEsol": -160.0, "methods_agree_on_the_sign": "yes"}, "the gap, in eV": {"r²SCAN+rVV10": 0.77, "PBEsol": 0.67, "HSE06": 0.84, "dielectric-dependent hybrid": 1.11, "methods_agree_on_the_sign": "yes"}}, "r²SCAN+rVV10_structure": {"cell_A": [[7.942, -0.038, 0.0], [-0.038, 7.928, 0.0], [0.0, 0.0, 7.895]], "fractional_positions": {"Sr": "0.9995 0.0186 0.0034; 0.0239 0.9932 0.5035; 0.9853 0.5057 0.0015; 0.5081 0.9930 0.5018", "Ca": "0.0234 0.4774 0.5034; 0.4746 0.0215 0.0017; 0.4775 0.5130 0.0008; 0.4977 0.4633 0.4984", "Ti": "0.2419 0.2551 0.2520; 0.2530 0.2438 0.7552; 0.2559 0.7360 0.7487; 0.7345 0.2485 0.2493", "Zr": "0.2525 0.7482 0.2499; 0.7495 0.2522 0.7492; 0.7467 0.7462 0.2520; 0.7466 0.7461 0.7492", "O": "0.2836 0.2733 0.9979; 0.0118 0.2853 0.2309; 0.2238 0.0119 0.2284; 0.2318 0.2469 0.4976; 0.0109 0.2916 0.7652; 0.2188 0.0130 0.7710; 0.2085 0.7254 0.9910; 0.0005 0.6994 0.3021; 0.3043 0.4937 0.2689; 0.2829 0.7814 0.5086; 0.0060 0.7070 0.7021; 0.2964 0.5067 0.7275; 0.7337 0.1939 0.0081; 0.5056 0.2151 0.2739; 0.7854 0.0066 0.2972; 0.7680 0.3095 0.4912; 0.4923 0.2201 0.7210; 0.7828 0.9998 0.7001; 0.8098 0.7791 0.0005; 0.4998 0.7947 0.1885; 0.7095 0.4871 0.1971; 0.6733 0.7028 0.5001; 0.4879 0.7964 0.8009; 0.7018 0.4977 0.8101"}}, "notes_on_the_results": {"doubts": ["In r²SCAN+rVV10 and PBEsol a field of 1 MV/cm seems to switch the cell to another polarisation or form, which may even lie slightly lower, so the permittivity between the fields includes that jump, and may not be reversible.", "In r²SCAN+rVV10, PBEsol and the LDA the cell is polar, so its permittivity may be a frozen ferroelectric's, and far from that at room temperature."]}, "run_times": ["a search with the learned potential PET-MAD, 3 runs (20 to 40 atoms): 64 to 277 s each on 16 vCPUs (AMD EPYC).", "PBEsol relaxation in VASP, 5 runs (40 atoms): 236 to 1,223 s each on 32 vCPUs (AMD EPYC).", "PBEsol forces on displaced atoms in VASP, 13 runs (40 atoms): 1,246 to 2,330 s each on 32 vCPUs (AMD EPYC, Intel Xeon).", "r²SCAN+rVV10 relaxation in VASP (40 atoms): 938 s on 32 vCPUs (AMD EPYC).", "PBEsol permittivity and Born charges by perturbation theory in VASP, 2 runs (40 atoms): 1,621 to 1,721 s each on 32 vCPUs (AMD EPYC, Intel Xeon).", "r²SCAN+rVV10 forces on displaced atoms in VASP, 8 runs (40 atoms): 922 to 1,312 s each on 32 vCPUs (AMD EPYC).", "r²SCAN+rVV10 relaxation under constant forces in VASP, 5 runs (40 atoms): 617 to 2,293 s each on 32 vCPUs (AMD EPYC, Intel Xeon).", "r²SCAN+rVV10 levels on a fine mesh in VASP (40 atoms): 750 s on 32 vCPUs (Intel Xeon).", "PBEsol relaxation under constant forces in VASP, 2 runs (40 atoms): 491 to 868 s each on 32 vCPUs (AMD EPYC).", "PBEsol levels on a fine mesh in VASP, 2 runs (40 atoms): 479 to 756 s each on 32 vCPUs (AMD EPYC, Intel Xeon).", "LDA relaxation in VASP (40 atoms): 439 s on 32 vCPUs (AMD EPYC).", "LDA forces on displaced atoms in VASP, 3 runs (40 atoms): 804 to 2,173 s each on 32 vCPUs (AMD EPYC, Intel Xeon).", "LDA permittivity and Born charges by perturbation theory in VASP (40 atoms): 1,270 s on 32 vCPUs (AMD EPYC).", "LDA relaxation under constant forces in VASP, 2 runs (40 atoms): 485 to 499 s each on 32 vCPUs (AMD EPYC, Intel Xeon).", "LDA levels on a fine mesh in VASP (40 atoms): 626 s on 32 vCPUs (AMD EPYC).", "HSE06 single point in VASP, 3 runs (20 to 40 atoms): 371 to 1,185 s each on 32 vCPUs (AMD EPYC).", "dielectric-dependent hybrid single point in VASP (40 atoms): 845 s on 32 vCPUs (Intel Xeon).", "PBEsol relaxation in VASP, 4 runs (20 atoms): 86 to 316 s each on 16 vCPUs (AMD EPYC, Intel Xeon).", "PBEsol forces on displaced atoms in VASP, 4 runs (20 atoms): 560 to 1,289 s each on 16 vCPUs (AMD EPYC).", "r²SCAN+rVV10 relaxation in VASP, 3 runs (20 atoms): 293 to 1,237 s each on 16 vCPUs (AMD EPYC).", "PBEsol permittivity and Born charges by perturbation theory in VASP, 2 runs (20 atoms): 764 to 1,308 s each on 16 vCPUs (AMD EPYC).", "r²SCAN+rVV10 forces on displaced atoms in VASP, 5 runs (20 atoms): 593 to 871 s each on 16 vCPUs (AMD EPYC).", "LDA relaxation in VASP, 2 runs (20 atoms): 154 to 856 s each on 16 vCPUs (AMD EPYC).", "LDA forces on displaced atoms in VASP, 3 runs (20 atoms): 135 to 442 s each on 16 vCPUs (AMD EPYC).", "PBEsol levels on a fine mesh in VASP, 2 runs (20 atoms): 126 to 176 s each on 16 vCPUs (AMD EPYC)."]}